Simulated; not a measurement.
{"formula": "Ba5AlI5", "space_group": "C2/m", "property": "plasma frequency and Fermi velocity", "method": {"name": "r²SCAN+rVV10", "program": "The DFT code and BoltzTraP2 26.3.1", "known_error": "In our tests on 28 metals, its plasma frequencies missed the measured ones by 13% in the median and were mostly too high, most of all in the magnets Fe and FeSn, at 1.7 and 2.6 times the measured."}, "notes": ["BoltzTraP2 interpolated the bands from 326 irreducible k-points. The sums over the Fermi surface are at 300 K, without spin–orbit coupling. The plasma frequency is Drude's, unscreened. All electrons are taken to have one mean free path λ, which isn't calculated. Correlations that make electrons heavier are left out."], "caution": "Some of these results are doubtful; see the notes after them.", "values": {"plasma_frequency_eV": 0.77, "rms_fermi_velocity_1e5_m_per_s": 2.06, "resistivity_times_mean_free_path_1e-16_ohm_m2": 185, "lowest_plasma_frequency_eV": 0.71, "highest_plasma_frequency_eV": 0.81, "resistivity_times_mean_free_path_along_best_axis_1e-16_ohm_m2": 166, "resistivity_times_mean_free_path_along_worst_axis_1e-16_ohm_m2": 228}, "structure": {"cell": {"a": 15.808, "b": 6.982, "c": 10.022, "beta": 109.04}, "sites": [["Ba", "2a", 0, 0, 0], ["Ba", "4i", 0.3455, 0, 0.684], ["Ba", "4i", 0.3441, 0, 0.1573], ["Al", "2b", 0, 0.5, 0], ["I", "2d", 0, 0.5, 0.5], ["I", "4i", 0.166, 0, 0.8236], ["I", "4i", 0.1799, 0, 0.34]], "relaxed_in": "r²SCAN+rVV10", "starting_structure": "a calculated one from the Alexandria database"}, "ground_state": {"method": "r²SCAN+rVV10", "program": "dft", "energy_above_hull_meV_per_atom": 39, "magnetic_order": "none"}, "notes_on_the_results": {"notes": ["The plasma frequency is 0.81 eV along b, 0.79 along a and 0.71 normal to the ab plane, with a root mean square of 0.77. On their own k-mesh, these sums have 0.25 states per eV and atom at the Fermi level.", "The resistivity times λ is 166 × 10⁻¹⁶ Ω m² along b, 173 at 9° from the normal to the bc plane and 228 at 9° from c, with a harmonic mean of 185.", "In this method it has few carriers, whose number rests on a slight overlap of the bands, so these figures are only rough."]}, "run_times": {"this_property": ["r²SCAN+rVV10 single point with band energies, 5 runs (11 atoms, 100 k-points): from 25 s (bands at 326 k-points) to 47 s (bands at 320 k-points) on 16 vCPUs, summing to 3.1 min.", "BoltzTraP2, band interpolation and Boltzmann transport, 3 runs (11 atoms, 6 bands): from 2 s (53 irreducible k-points) to 2 s (326 irreducible k-points) on 4 vCPUs (Intel Xeon), summing to 6 s.", "Together these used 49 vCPU-minutes."]}}